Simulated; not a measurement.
{"formula": "HgZnSe2", "space_group": "P-4m2", "property": "dielectric response", "method": {"name": "r²SCAN perturbation theory for the field, and r²SCAN+rVV10 finite displacements for the vibrations, at 0 K", "program": "dft", "known_error": "In our tests against measurements, in r²SCAN, electronic permittivities of main-group and closed-shell compounds were typically 4% too high (65 crystals), and static ones under 20 were 4% off (85, mostly measured at room temperature)."}, "notes": ["In our tests on crystals that have gaps under 1.5 eV and no Pb or Bi, the electronic permittivity was up to 40% off.", "The indices and the reflectance, at normal incidence, hold well below the gap and above the vibrations, and the polarisability is by Clausius and Mossotti's relation. A single permittivity is a mean over directions, and the single index and the reflectance follow from the mean electronic permittivity. The principal indices are listed lowest first, and the birefringence is their spread.", "Tensors have x along a and y in the plane of a and b, and a Born tensor is that of the atom at its site's listed position, with a row for each direction of the field.", "The listed frequencies are harmonic, at Γ and transverse, with each degenerate set given once. Stability away from Γ wasn't calculated.", "The static permittivity is for a cell that keeps its shape, so it leaves out any part from a piezoelectric strain.", "The values leave out spin–orbit coupling."], "caution": "Some of these results are doubtful; see the notes after them.", "structure": {"cell": {"a": 4.135, "c": 5.965}, "sites": [["Hg", "1a", 0, 0, 0], ["Zn", "1c", 0.5, 0.5, 0.5], ["Se", "2g", 0, 0.5, 0.2772]], "relaxed_in": "r²SCAN+rVV10", "starting_structure": "a calculated one from the Open Quantum Materials Database"}, "values": {"static_permittivity": 17.4, "electronic_permittivity": 9.16, "ionic_permittivity": 8.28, "refractive_index": 3.03, "principal_refractive_indices": [2.971, 3.053, 3.053], "birefringence": 0.081, "reflectance_below_the_gap": 0.253, "electronic_polarisability_Å3_per_formula_unit": 17.8, "static_permittivity_tensor": [[19.5, 0, 0], [0, 19.5, 0], [0, 0, 13.3]], "electronic_permittivity_tensor": [[9.32, 0, 0], [0, 9.32, 0], [0, 0, 8.83]], "born_charges_e": [{"site": "Hg", "mean": 2.82, "tensor": [[2.82, 0, 0], [0, 2.82, 0], [0, 0, 2.83]]}, {"site": "Zn", "mean": 2.12, "tensor": [[2.17, 0, 0], [0, 2.17, 0], [0, 0, 2.04]]}, {"site": "Se", "mean": -2.47, "tensor": [[-2.46, 0, 0], [0, -2.53, 0], [0, 0, -2.43]]}], "infrared_active_frequencies_cm-1": [29, 129, 151, 192, 206], "permittivity_that_each_adds": [3.75, 0.72, 2.32, 0.79, 0.71], "other_optical_frequencies_cm-1": [185], "highest_polar_longitudinal_frequency_cm-1": 223}, "ground_state": {"method": "r²SCAN+rVV10", "program": "dft", "energy_above_hull_meV_per_atom": 27, "magnetic_order": "none"}, "notes_on_the_results": {"notes": ["The least direct gap is only 0.36 eV in r²SCAN+rVV10, whose gaps are usually too narrow, so the electronic permittivity and the figures that grow with it may be too large. In our tests r²SCAN's ε∞ was 7% above measurement in GaAs, but 29% in Cu₂O, whose band edge has d states.", "Of the 8.28 that the ions add to the mean permittivity, 3.75 comes from the vibration at 29 cm⁻¹ (kinetic energy 38% Hg, 32% Zn and 31% Se), 2.32 from that at 151 cm⁻¹ (77% Se and 15% Hg) and 0.79 from that at 192 cm⁻¹ (70% Zn and 30% Se). The polar vibrations' mean frequency, weighted by what each adds and taken over inverse squares, is 42 cm⁻¹.", "The lowest optical vibration's kinetic energy is 38% Hg, 32% Zn and 31% Se, and the highest one's 56% Se and 44% Zn.", "The remaining notes are on the crystal's structure and ground state.", "Another structure of this formula, one from Alexandria in space group I-42d, lies 11 meV per atom below the crystal.", "In r²SCAN+rVV10, a gap as narrow as this crystal's is often half the real one, or less."]}, "run_times": {"this_property": ["r²SCAN+rVV10 finite-difference Γ-point phonons with their ground state, 2 runs (4 atoms): 26 s (392 k-points) and 57 s (1,372 k-points) on 16 vCPUs (AMD EPYC).", "r²SCAN DFPT permittivity and Born charges with their ground state (4 atoms, 392 k-points, further k-points of its own for the field's response): 52 s on 4 vCPUs (AMD EPYC).", "Together these used 26 vCPU-minutes."]}}